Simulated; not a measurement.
{"formula": "ScV2Ga4", "space_group": "I4/mmm", "property": "magnetocrystalline anisotropy and orbital moments", "method": {"name": "r²SCAN with spin–orbit coupling, in the projected form, by second variation, summed by tetrahedra", "program": "dft", "known_error": "On 20 ferromagnetic metals in our tests, given their measured structures and orders, it had the measured easy direction for 16 and the anisotropy constant within a factor of two for 10, but another order can reverse its sign. r²SCAN has no unique form for spins that can tilt. On 60 random magnets with small cells, in the DFT code but with smearing, older PAW data and coarser k-meshes, the spin–orbit part in its multicollinear form, which we trust less, differed from the projected form's by a median of 21%, and had the other sign for 6. In the projected form, second variation came within 10% of self-consistent runs for 56 of the 58 of those that had both."}, "notes": ["The anisotropy is for 0 K, and includes the dipolar energy. We haven't tested the orbital moments against measurements."], "caution": "The crystal's structure or ground state is in some doubt; see the notes after the results.", "values": {"anisotropy_constant_MJ_per_m3": -0.15, "anisotropy_energy_meV_per_magnetic_atom": -0.053, "easy_plane_at_right_angles_to": "c", "direction_is_clear_of_the_k_point_error": true, "orbital_moments_μB": {"spins along c": {"V": -0.023}, "spins along a": {"V": -0.02}}}, "structure": {"cell": {"a": 6.468, "c": 5.24}, "sites": [["Sc", "2a", 0, 0, 0], ["V", "4d", 0, 0.5, 0.25], ["Ga", "8h", 0.3011, 0.3011, 0]], "relaxed_in": "r²SCAN", "starting_structure": "a calculated one from the Materials Project"}, "ground_state": {"method": "r²SCAN", "program": "dft", "energy_above_hull_meV_per_atom": 0, "magnetic_order": "antiferromagnetic"}, "notes_on_the_results": {"notes": ["In the calculated order, spins are opposed in all of the V–V pairs at 2.62 Å. The real crystal's pattern can be another.", "Spin–orbit coupling is added to the collinear state by second variation. In r²SCAN the spin moments within atomic spheres are V ±1.58 μB.", "The spins lie in the plane at right angles to c. Along c they cost 0.053 meV per magnetic atom more, so K = −0.154 MJ/m³, to within about 0.004 from the k-points and how they are summed.", "In meV per magnetic atom, the energy along a less that along c is made of −0.0236 from spin–orbit coupling in second variation with smearing, −0.0010 from removing the smearing and −0.0280 from the dipolar fields between the atoms (without a sample's shape). Half the change in each element's spin–orbit energy is Sc −0.0044, V −0.0034, Ga −0.0162. That splits what two elements cause together equally between them, and would add up to the first part if second order were exact.", "Orbital moments are means over a site's atoms, projected on orthogonalised (Löwdin) atomic orbitals, in second variation, and positive where parallel to the atom's spin.", "The dipolar part is summed over the spin density of the run without spin–orbit coupling. It leaves out each atom's field on itself, taking an atom to be all the points that lie nearest to it. With touching spheres as the atoms, it would be −0.0302 meV per magnetic atom, in place of −0.0280.", "In its projected form, r²SCAN sees the spin density only along the direction that is being tested, so a tilt of the spins away from that direction has no exchange field.", "The finest k-mesh has 1,792 points. The directions' energies are summed on it by tetrahedra, which have no smearing but converge more slowly with the k-mesh. The density, the spin and orbital moments and the elements' shares have a Gaussian smearing of 0.1 eV. The PAW data and the cutoff, of 429 eV, are the defaults of the DFT code.", "The remaining notes are on the crystal's structure and ground state.", "Only some starts reach its moments, and DFT often gives such a metal moments that the real one lacks, so this one's may not be real."]}, "run_times": {"this_property": ["r²SCAN single point (14 atoms, 224 k-points, spin-polarised): 50 s on 4 vCPUs (Intel Xeon).", "NumPy and SciPy, dipolar sum over the spin density: 12 s on 4 vCPUs (Intel Xeon).", "r²SCAN single point with force-theorem magnetic anisotropy, continued from the converged state (14 atoms, 224 k-points, 1,792-point k-mesh for the non-self-consistent bands, spin-polarised): 7.7 min on 4 vCPUs (Intel Xeon).", "Together these used 35 vCPU-minutes."]}}